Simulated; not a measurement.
{"property": "capture of carriers at a defect's level", "host": "4H-SiC", "formula": "SiC", "space_group": "P6_3mc", "defect": "Rh on a site of Si", "symbol": "Rh_Si", "level": "(+1/0)", "lies_on": "the hexagonal site of Si", "series": ["Capture at the levels of Rh_Si in 4H-SiC", "Capture at the (+1/0) level of Rh_Si in 4H-SiC, alone and with a neighbouring defect", "Capture at the (+1/0) level of defects on a site of Si in 4H-SiC", "Capture at the (+1/0) level of Rh on a group-IV site, in several hosts"], "method": "Every value is calculated by DFT, and not measured, in our plane-wave PAW DFT code. Each is under its method's name: the screened hybrid HSE06; DD-r²SCAN, which is r²SCAN with a share of 1/ε∞ = 0.151 of unscreened exact exchange; the middle-range hybrid HISS; or plain r²SCAN, whose gap is too narrow. The cell has 160 sites, on r²SCAN's lattice, with a shifted 2×2×2 k-mesh and smooth cutoffs centred on 390 eV (HSE06 and HISS) and 450 eV (DD-r²SCAN and r²SCAN). Each charge's start came from a search of many sites, shapes and spins in r²SCAN and HSE06. HSE06 relaxed those starts. To find two states that a downhill path joins, one charge's structure is then given the other charge and relaxed. Each method relaxed both states at those spins, and followed each along the line through the minima, with closed shells kept unpolarised. Lower electronic states were searched for at both minima's structures, and not at the other points. The points take a looser SCF tolerance than the default, which moved a test's energy by under 0.2 meV. Where the carrier leaves its orbital on the defect, the difference of the two curves is extended as a straight line. Levels have Kumagai and Oba's correction (Phys. Rev. B 89, 195205), and count from that method's own band edges. The ions beyond the cell are added, as a second vibration that a point charge displaces, to the relaxation energies, Huang–Rhys factors, light, barriers and cross-sections. Cross-sections follow Alkauskas, Yan and Van de Walle (Phys. Rev. B 90, 075202), on each method's anharmonic curves. All take HSE06's electron–phonon coupling with the bands within 26 meV of the edge, uncorrected for the cell's charge, and a point charge's Sommerfeld factor at HSE06's harmonic mean mass. That analysis is by our own code. There is no spin–orbit coupling, dispersion term, vibrational entropy or narrowing of the gap by vibrations.", "lab_check": {"result": "This kind missed most of the marks that were set before it was compared with measurements. Only its levels passed. The figures are HSE06's, mostly for Si, Ge and GaN, and no gate oxide or silicon nitride was checked.", "levels": "Passed in HSE06 and DD-r²SCAN, and missed in the other two. 55 of 57 were found, and missed by 0.13 eV on average (10% of the gap), and by up to 0.67. DD-r²SCAN's missed by 0.13, HISS's by 0.18 and r²SCAN's by 0.28. Differences within a host missed by 0.14 eV, which is 90% of their mean size, though those over 0.2 eV had the right sign in 93% of pairs. The only three in oxides (Ga₂O₃ and ZnO) were all about 0.4 eV too shallow (34 to 71% of their depth). HSE06's gaps of GaN and AlN are 8% too narrow, and the other hybrids' 5 to 16% too wide. Oxides' gaps may be further off.", "relaxation_energies": "Missed. 20 were too large by 0.17 eV on average (53% of the measured mean), as an offset and not a factor, and the other hybrids' were larger still. In GaN about 0.07 eV of that comes from how the measured ones are defined. Changes within a host were good to 28%, and those over 0.1 eV had the right sign in 96% of pairs. Ten phonon energies were 37% too low, largely as they leave out the ions beyond the cell.", "light": "Missed. All 16 energies were too low, by 0.45 eV on average (17%; DD-r²SCAN's missed by 12% and HISS's by 11%) and by up to 1.3 in ZnO, though changes over 0.2 eV within a host all had the right sign. Ten widths in GaN were within 11% on average, but their order was unreliable.", "cross_sections": "Missed badly. 30 of 44 got a value. The 16 that release under three times their relaxation energy were off by a median factor of 10, and by up to 10⁵. The other 14 were off by a median factor of about 6,000, and by up to 10¹⁰ or more, nearly all too low, as were all 7 at attractive centres.", "barriers": "Missed. The cross-sections' own had a value for only 11, which missed by 0.02 eV on average, or as much as their size. Of the 16 classical barriers on the curves, 8 were under 0.1 eV, and the rest were 0.12 to 2.3 eV. So a high barrier or a small cross-section here doesn't show that the real capture is slow."}, "known_error": "A random sample, of 69 levels of 25 defects, was repeated in HSE06 in a cell about twice as large, at one k-point. In gaps over 2 eV the levels moved by 0.3% of the gap on average, the relaxation energies by 1.5% of their mean and the barriers by 5% of theirs. In narrower gaps those were 1.3%, 7% and 27%, the last mostly in a few cases. Cross-sections typically moved under twofold, but at worst by over 10⁵ (in Ge). By the later, fuller set of those repeats, about one in nine distances between the minima, and one in seven Huang–Rhys factors, moved by 10% or more. Searching 26 crossings in all coordinates changed their barriers by about 20% of their mean, and lowered 5 by over 0.1 eV. In a small cell, VASP's HSE06 repeated 172 sums of the two relaxation energies to 0.3% of their mean in the wider gaps, and to 0.5% in the narrower. In one more it ended in another electronic state, and was 55% higher. A barrier that rests on an extended curve is rough. Searching 47 defects again, with three times the random moves, found a state that was over 0.1 eV lower at 5 of their 154 stable charges (3%), all in oxides.", "definitions": "Q is the mass-weighted distance along the straight line from the higher charge's minimum (x = 0) to the lower's (x = 1). A charge's relaxation energy is its energy at the other's structure above its own minimum. Its phonon energy is from the cell's curvature along Q about that minimum, and its Huang–Rhys factor counts the phonons in its relaxation. A barrier on the curves is the least classical energy at which the two states meet, with the carrier at its band's edge. Tunnelling or a crossing off the line can make a real activation energy far lower, and a repulsive centre's field adds to it. Marcus's is (released − λ)²/4λ, for the mean relaxation energy λ, where the two are within twofold. A capture is inverted if it releases more than the final charge's relaxation energy. Light's energies are vertical ones, between the level and that band's edge. They're given where they lie in the gap and both charges keep the carrier on the defect, and don't show that it glows. A width is at half height, for a Gaussian. It takes one vibration along the line for all those in the cell, and so is narrower than they would give wherever soft and stiff ones both take part. A cross-section is for direct capture by many phonons alone, into one final structure, and is the coefficient over √(3kT/m), with the density-of-states mass. It leaves out capture through excited or hydrogen-like states, other vibrations, Auger capture and light, so a real one can be far larger. The carrier is taken to be in its band, though many oxides trap holes by themselves. A host's atom between the sites, with an empty site beside it, has sometimes just swung aside by about 1 Å, with its bonds whole. A small v is a vacancy.", "band_gap_eV": {"HSE06": 3.14, "DD-r²SCAN": 3.5, "HISS": 3.68, "r²SCAN": 2.61}, "level_above_valence_band_eV": {"HSE06": 1.57, "DD-r²SCAN": 1.7, "HISS": 1.76, "r²SCAN": 1.27}, "distance_between_the_minima_u½Å": {"HSE06": 0.75, "DD-r²SCAN": 0.72, "HISS": 0.76, "r²SCAN": 0.67}, "longest_move_of_an_atom_Å": {"HSE06": 0.1, "DD-r²SCAN": 0.1, "HISS": 0.11, "r²SCAN": 0.09}, "part_of_each_relaxation_energy_from_ions_beyond_the_cell_eV": 0.09, "states": [{"charge": 1, "net_spin_μB": 0, "structure_in_HSE06": "One Rh lies on a 4-fold site of Si, with 4 C at 1.96 to 1.99 Å.", "relaxation_energy_eV": {"HSE06": 0.32, "DD-r²SCAN": 0.32, "HISS": 0.36, "r²SCAN": 0.28}, "phonon_energy_meV": {"HSE06": 59, "DD-r²SCAN": 61, "HISS": 62, "r²SCAN": 60}, "Huang_Rhys_factor": {"HSE06": 4.6, "DD-r²SCAN": 4.5, "HISS": 5.0, "r²SCAN": 4.0}}, {"charge": 0, "net_spin_μB": 1, "structure_in_HSE06": "One Rh lies on a 4-fold site of Si, with 4 C at 1.98 to 2.06 Å.", "relaxation_energy_eV": {"HSE06": 0.33, "DD-r²SCAN": 0.33, "HISS": 0.37, "r²SCAN": 0.29}, "phonon_energy_meV": {"HSE06": 60, "DD-r²SCAN": 63, "HISS": 64, "r²SCAN": 62}, "Huang_Rhys_factor": {"HSE06": 4.7, "DD-r²SCAN": 4.6, "HISS": 5.1, "r²SCAN": 4.1}}], "electron_capture": {"reaction": "Rh_Si(+1) + e⁻ → Rh_Si(0)", "centre": "attractive", "energy_released_eV": {"HSE06": 1.57, "DD-r²SCAN": 1.81, "HISS": 1.92, "r²SCAN": 1.33}, "barrier_rests_on_an_extended_curve_in": "HSE06, DD-r²SCAN, HISS and r²SCAN", "Marcus's_barrier_eV": {"HSE06": 1.21, "DD-r²SCAN": 1.67, "HISS": 1.66, "r²SCAN": 0.95}, "emitted_light_eV": {"HSE06": 1.24, "DD-r²SCAN": 1.47, "HISS": 1.55, "r²SCAN": 1.04}, "its_width_at_0_K_eV": {"HSE06": 0.37, "DD-r²SCAN": 0.38, "HISS": 0.4, "r²SCAN": 0.36}, "absorbed_light_that_frees_the_carrier_eV": {"HSE06": 1.89, "DD-r²SCAN": 2.13, "HISS": 2.28, "r²SCAN": 1.62}, "doubts_on_the_cross_section": "In HSE06 the capture releases over three times its relaxation energy, where one vibration gives far too little, and other routes usually take over. An attractive centre often captures much faster through its hydrogen-like states.", "direct_multiphonon_cross_section_at_300_K_cm²": {"HSE06": 5.7e-20, "DD-r²SCAN": 1.2e-21, "HISS": 6.9e-22, "r²SCAN": 1e-18}, "its_range_among_the_hybrids_in_decades": 1.9, "in_HSE06": {"coupling_eV_per_u½Å": 0.06, "coupling_taken_at": "Rh_Si(0)", "Sommerfeld_factor_at_300_K": 9.5, "coefficient_at_300_K_cm³_per_s": 1.1e-12, "cross_section_cm²": {"150 K": 5.8e-20, "450 K": 1.1e-19}, "its_activation_energy_near_300_K_eV": 0.02}}, "hole_capture": {"reaction": "Rh_Si(0) + h⁺ → Rh_Si(+1)", "centre": "neutral", "energy_released_eV": {"HSE06": 1.57, "DD-r²SCAN": 1.7, "HISS": 1.76, "r²SCAN": 1.27}, "Marcus's_barrier_eV": {"HSE06": 1.2, "DD-r²SCAN": 1.43, "HISS": 1.34, "r²SCAN": 0.84}, "emitted_light_eV": {"HSE06": 1.25, "DD-r²SCAN": 1.37, "HISS": 1.4, "r²SCAN": 0.99}, "its_width_at_0_K_eV": {"HSE06": 0.36, "DD-r²SCAN": 0.37, "HISS": 0.39, "r²SCAN": 0.35}, "absorbed_light_that_frees_the_carrier_eV": {"HSE06": 1.9, "DD-r²SCAN": 2.03, "HISS": 2.13, "r²SCAN": 1.57}, "doubts_on_the_cross_section": "In HSE06 the capture releases over three times its relaxation energy, where one vibration gives far too little, and other routes usually take over. The coupling along the line is very weak, as it is where symmetry forbids it, so other vibrations, or a band just past the edge, may carry the capture.", "direct_multiphonon_cross_section_at_300_K_cm²": {"HSE06": 4.2e-24, "DD-r²SCAN": "under 1e-24", "HISS": "under 1e-24", "r²SCAN": 2.4e-22}, "in_HSE06": {"coupling_eV_per_u½Å": 0.0016, "coupling_taken_at": "Rh_Si(+1)", "Sommerfeld_factor_at_300_K": 1.0, "coefficient_at_300_K_cm³_per_s": 3.8e-17, "cross_section_cm²": {"150 K": 3.3e-24, "450 K": 8.9e-24}, "its_activation_energy_near_300_K_eV": 0.03}}, "agreement_between_methods": {"the_level_lies": {"in the gap's lower half": "HSE06, DD-r²SCAN, HISS and r²SCAN"}, "the_lower_barrier_on_the_curves_is": {"the electron's": "HSE06, DD-r²SCAN and r²SCAN", "neither, within 0.05 eV or both too high": "HISS"}, "the_electron's_capture_is": {"inverted": "HSE06, DD-r²SCAN, HISS and r²SCAN"}, "the_hole's_capture_is": {"inverted": "HSE06, DD-r²SCAN, HISS and r²SCAN"}, "range_of_λ_among_the_hybrids_as_percent_of_its_mean": 12}, "atoms_in_HSE06": {"orbital_that_takes_the_carrier": "By Löwdin's projections at x = 0.5 and one k-point, which can make like atoms differ, it has 33% on Rh1 (mostly d) and 28% on C4 (mostly p), and 4% on the half of the atoms that is furthest from the defect.", "bonds_and_near_distances_that_change_most_Å_from_+1_to_0": ["C4–Rh1 1.988 → 2.060", "C4–Si5 1.894 → 1.846", "Si3–C4 1.894 → 1.846", "C4–Si4 1.894 → 1.847", "Si1–C2 1.906 → 1.864", "Si2–C3 1.906 → 1.865"], "columns": "atom | place at x = 0, in Å from the defect's middle | move to x = 1, in Å | moments at x = 0 and 1, in μB | Bader charges likewise", "nearest_atoms": ["Rh1 | 0.00 0.00 0.00 | 0.00 0.00 0.03 | 0.00 0.41 | 0.58 0.52", "C2 | 0.00 1.85 -0.64 | 0.00 0.00 -0.04 | 0.00 0.03 | -2.15 -2.24", "C4 | 0.00 0.00 1.99 | 0.00 0.00 0.10 | 0.00 0.15 | -2.18 -2.45", "Si2 | -1.54 -0.89 -2.54 | 0.00 0.00 0.01 | 0.00 0.03 | 2.86 2.87", "Si3 | -1.57 -0.90 2.55 | 0.02 0.01 0.02 | 0.00 0.02 | 2.86 2.87", "Si4 | 0.00 1.81 2.55 | 0.00 -0.03 0.02 | 0.00 0.02 | 2.86 2.87", "Si5 | 1.57 -0.90 2.55 | -0.02 0.01 0.02 | 0.00 0.02 | 2.86 2.87"]}, "curves_in_HSE06": {"columns": "x | Q in u½Å | the cell's energy in eV above its own minimum, of Rh_Si(+1) | of Rh_Si(0). Brackets mark a point that the curve leaves out, as one charge's electrons are changing their state there or before it, and a dash one that wasn't obtained.", "points": ["-3.32 | -2.48 | 2.604 | –", "-2.45 | -1.83 | 1.402 | –", "-1.61 | -1.20 | 0.602 | –", "-0.78 | -0.58 | 0.141 | (0.641)", "0.00 | 0.00 | 0.000 | 0.238", "0.25 | 0.19 | 0.014 | 0.134", "0.50 | 0.37 | 0.058 | 0.060", "0.75 | 0.56 | 0.130 | 0.015", "1.00 | 0.75 | 0.230 | 0.000", "1.76 | 1.31 | 0.712 | 0.141", "2.57 | 1.92 | 1.507 | 0.602", "3.39 | 2.53 | 2.609 | 1.401", "4.25 | 3.17 | 4.074 | 2.600"]}, "host_crystal": {"primitive_cell_Å": ["3.0779 0.0000 0.0000", "-1.5390 2.6655 0.0000", "0.0000 0.0000 10.0772"], "supercell_matrix": [[0, 4, 0], [2, -1, -1], [-5, -2, 0]], "nearest_image_Å": 12.3, "means_over_directions_in_r²SCAN": {"optical_permittivity": 6.64, "static_permittivity": 10.0, "mean_longitudinal_optical_phonon_meV": 121}, "masses_of_one_band_and_valley_in_HSE06": {"electron": {"density_of_states": 0.35, "harmonic_mean": 0.34}, "hole": {"density_of_states": 1.6, "harmonic_mean": 0.68}}}, "run_times": ["HSE06 relaxation and search for lower electronic states in our DFT code, 3 runs (160 atoms): 19 to 26 s each on one H200.", "HSE06 in our DFT code: both charges' relaxations, the points of both curves, and the searches for lower electronic states (160 atoms): 156 s on one H200.", "HSE06 relaxation of the perfect supercell, and band edges in the primitive cell, in our DFT code (160 atoms): 12 s on one H200.", "HSE06 electron–phonon couplings with the band edges in our DFT code (160 atoms): 91 s on one H200.", "DD-r²SCAN in our DFT code: both charges' relaxations, the points of both curves, and the searches for lower electronic states (160 atoms): 239 s on one H200.", "DD-r²SCAN relaxation of the perfect supercell, and band edges in the primitive cell, in our DFT code (160 atoms): 13 s on one H200.", "HISS in our DFT code: both charges' relaxations, the points of both curves, and the searches for lower electronic states (160 atoms): 200 s on one H200.", "HISS relaxation of the perfect supercell, and band edges in the primitive cell, in our DFT code (160 atoms): 33 s on one H200.", "r²SCAN in our DFT code: both charges' relaxations, the points of both curves, and the searches for lower electronic states (160 atoms): 1,495 s on 32 vCPUs (Intel Xeon).", "r²SCAN relaxation of the perfect supercell, and band edges in the primitive cell, in our DFT code (160 atoms): 23 s on 32 vCPUs (AMD EPYC)."]}